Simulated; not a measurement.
{"material": "amorphous SiO₂/largely crystalline HfO₂ with an oxide layer of 75% Gd and 25% Ca", "family": "dipole layers between amorphous silica and largely crystalline hafnia", "design": {"dopant": "Gd", "codopant": "Ca", "share": 25}, "added_cations_1e14_per_cm2": {"Ca": 1.81, "Gd": 5.44}, "method": "Learned potentials made this structure. NEP89 quenched the two films, and PET-MAD relaxed them, and then, with every mass set to 25 u, melted the middle of the stack at 5000 K, held it at 3200 K for 4.5 ps, cooled it to 1400 K in 9 ps and then to 100 K, and relaxed it. r²SCAN in VASP at 420 eV (PAW, Γ point, dipole correction) then relaxed it for up to 12 steps, towards 0.12 eV/Å. Atoms tagged 0 stayed where the potentials put them, and those tagged 2 moved as one body. A threshold shift is the vacuum step of a blank, which is the same stack with a layer of HfO₂, less this stack's. The learned potential is poor for open 4f shells, so it melted Y in place of Gd, and only the DFT relaxation tells the two apart. There Gd is trivalent, with its 4f electrons held in the core, so their levels are left out of the gap. Our DFT code has no PAW file of Eu, Gd or Yb with 4f in the core, so VASP calculated these cells. The undoped ones are our DFT code's.", "check_against_measurements": "This method missed its check: for six elements, differences between mean shifts were 0.32 V off, where 0.25 was allowed and predicting no change gives 0.44. That supports a large change's direction, and not its size. The other quantities are unchecked. No measured shift was compared for Ca. Measured with Gd alone, in other stacks: about −0.35 V from a cap of unknown dose, though +0.11 V without the gate's silicon overlayer (Caraveo-Frescas et al., Applied Physics Letters, 2012).", "limits": "There is no silicon channel, gate metal or fixed charge, and the layer was put at the interface by hand. The potentials have no explicit long-range electrostatics. PET-MAD's energies favour large dipoles more than r²SCAN's do, so it probably exaggerates differences between layers. The slab's free faces can set its gap. The melt's height is fixed by an assumed volume for each oxide, which the added thickness mostly repeats.", "note": "This is one small glass. Its step scatters from glass to glass by 0.6 to 1.2 V, depending on the layer, so only the mean of many is a prediction. A state's shares are of its weight inside VASP's PAW spheres, and another division would give other shares.", "zero_of_the_shifts": "The blank only adds HfO₂ to HfO₂, which should shift nothing, yet its vacuum step lies 0.26 ± 0.05 V from that of the stack with no layer, for an unknown cause. So the zero of these shifts is unsure by about that much, and those from the blank were mostly more negative than the measured ones.", "threshold_shift_of_all_cells_V": {"mean": -0.67, "standard_error": 0.079, "cells": 127, "mean_from_the_stack_with_no_layer": -0.409}, "r2SCAN": {"vacuum_step_hafnia_less_silica_eV": -0.072, "slab_gap_eV": 3.776, "highest_filled_state_shares": {"Si": 0.0, "O": 0.95, "Hf": 0.05, "Gd": 0.0, "Ca": 0.0}, "lowest_empty_state_shares": {"Si": 0.13, "O": 0.33, "Hf": 0.31, "Gd": 0.21, "Ca": 0.02}, "threshold_shift_V": -1.769, "largest_force_left_eV_per_angstrom": 0.116, "dopants": {"Ca": {"effective_coordination_number": 5.02, "oxygen_bond_angstrom": 2.372, "share_of_its_oxygens_on_Si": 0.36, "share_of_its_oxygens_on_Hf": 0.64}, "Gd": {"effective_coordination_number": 4.94, "oxygen_bond_angstrom": 2.265, "share_of_its_oxygens_on_Si": 0.43, "share_of_its_oxygens_on_Hf": 0.75}}, "Si_O_Si_bridges": 42, "oxygens_on_one_Si": 12, "O_O_bonds": 0}, "structure_from_the_learned_potentials": {"cell_angstrom": [10.5, 10.5, 29.0], "elements": "Si O O O O Si Si O O O Si O Si O O Si Si O Si Si O O O O O O O Si O O Si O O O O O O O Si O Si Si O O Si O Si O O O O Si O O O O Si O O O Si O O Si O O Si O O Si Si Si O O O O Hf O O Hf Hf O O O O O Hf O O O O O Hf O O O Hf O O O O O O Hf O O Hf Hf Hf O O O O O Hf O O Hf Hf Hf O O Hf O O Hf O O O O Hf Hf O O Hf O Hf O Hf Hf O Hf Hf O Gd O O O Ca Gd O Gd O O Gd Gd O O Gd O Ca O O", "tags": "1111101001001000110101010100110100111100100110101001001000011110010110111121112112111211121211222122111121221212211111122222212121221122221222221111111111111111111", "positions_angstrom": [[8.304, 4.377, 13.833], [5.451, 8.69, 9.781], [3.224, 9.479, 13.496], [9.495, 3.312, 13.833], [8.548, 5.468, 12.696], [1.683, 9.349, 5.816], [9.505, 6.127, 9.406], [3.358, 4.165, 8.412], [4.925, 0.256, 5.573], [9.968, 10.014, 11.665], [9.61, 0.079, 6.0], [5.833, 0.377, 8.04], [4.228, 2.033, 11.254], [0.012, 7.313, 8.692], [5.95, 8.423, 5.244], [5.747, 9.278, 8.31], [9.129, 2.871, 9.636], [3.588, 2.774, 12.521], [7.364, 8.308, 6.088], [7.065, 2.557, 12.0], [2.105, 6.207, 7.659], [1.63, 5.346, 10.215], [8.967, 1.576, 5.822], [1.236, 4.55, 14.835], [4.511, 8.769, 7.365], [3.17, 8.625, 11.005], [7.072, 8.589, 7.671], [4.584, 9.181, 5.77], [10.282, 1.82, 10.209], [1.799, 0.316, 11.892], [1.116, 0.447, 8.121], [5.692, 2.734, 11.146], [8.209, 4.13, 6.512], [3.106, 8.949, 5.093], [0.493, 6.632, 12.311], [0.926, 3.988, 12.296], [8.156, 2.971, 10.924], [6.765, 9.47, 14.093], [8.014, 2.541, 6.744], [8.266, 6.064, 8.412], [0.431, 0.442, 10.829], [0.682, 6.831, 7.287], [0.907, 7.991, 6.209], [4.437, 0.455, 11.673], [7.063, 0.551, 14.267], [1.533, 2.036, 8.106], [0.631, 3.456, 13.804], [8.243, 2.182, 8.316], [2.921, 5.798, 12.571], [2.145, 10.183, 7.128], [6.48, 2.259, 6.336], [3.207, 9.944, 11.922], [10.131, 0.107, 7.558], [10.202, 5.732, 6.631], [6.938, 3.673, 13.234], [7.892, 6.78, 5.919], [8.597, 5.654, 6.863], [3.987, 2.076, 7.146], [8.492, 9.428, 5.68], [9.017, 6.906, 10.727], [1.582, 5.413, 11.867], [3.893, 6.435, 9.645], [9.739, 4.422, 9.494], [5.31, 1.259, 6.777], [0.48, 10.253, 5.122], [3.488, 2.033, 9.827], [3.064, 2.584, 8.344], [1.212, 10.29, 9.57], [5.204, 7.174, 11.95], [2.675, 5.5, 8.979], [4.468, 7.646, 10.586], [9.33, 6.781, 12.297], [2.15, 6.993, 15.64], [9.618, 7.448, 16.274], [1.886, 9.269, 22.094], [9.137, 8.079, 19.326], [8.488, 8.732, 15.436], [4.873, 7.838, 19.122], [8.885, 9.269, 22.092], [5.859, 8.643, 17.487], [3.099, 5.156, 15.988], [3.637, 8.942, 23.906], [5.326, 0.081, 17.89], [4.934, 5.779, 14.841], [0.073, 10.371, 20.234], [1.882, 1.296, 21.892], [6.415, 5.6, 16.295], [0.141, 5.297, 20.265], [3.586, 5.378, 20.184], [5.386, 4.017, 22.092], [6.722, 7.575, 15.659], [8.886, 4.021, 22.096], [5.371, 5.934, 19.391], [0.001, 0.139, 17.678], [3.635, 1.25, 23.846], [0.135, 6.502, 23.857], [3.637, 10.382, 22.376], [6.789, 3.572, 16.793], [7.136, 6.501, 23.852], [1.887, 4.02, 22.091], [1.814, 5.064, 17.524], [7.095, 10.265, 20.189], [3.503, 10.398, 20.194], [8.844, 10.089, 19.054], [0.138, 3.691, 23.905], [6.784, 6.638, 17.976], [5.385, 7.796, 23.482], [0.135, 10.384, 22.377], [0.178, 0.927, 15.853], [7.134, 3.691, 23.907], [1.893, 2.173, 18.789], [0.135, 8.944, 23.905], [8.883, 1.297, 21.895], [10.014, 2.756, 16.438], [5.341, 0.749, 19.806], [2.113, 8.939, 18.242], [5.136, 2.52, 19.109], [8.533, 3.114, 17.632], [8.917, 6.225, 19.738], [8.885, 7.797, 23.483], [8.887, 6.548, 21.898], [3.637, 6.5, 23.854], [5.385, 2.545, 23.482], [5.383, 1.296, 21.896], [0.135, 1.25, 23.848], [1.632, 0.321, 19.132], [7.134, 8.942, 23.906], [4.298, 8.687, 16.134], [5.383, 6.544, 21.898], [0.353, 9.488, 15.064], [8.886, 2.545, 23.481], [1.885, 7.798, 23.486], [8.31, 1.566, 18.692], [7.124, 5.342, 20.235], [0.136, 5.136, 22.383], [5.387, 9.267, 22.09], [3.637, 5.134, 22.381], [7.136, 1.249, 23.853], [2.273, 8.882, 16.311], [7.136, 5.132, 22.38], [1.884, 6.548, 21.901], [1.886, 2.545, 23.478], [7.137, 10.383, 22.379], [3.636, 3.691, 23.906], [1.877, 4.156, 19.499], [7.773, 9.404, 17.291], [4.659, 5.252, 17.449], [9.126, 7.961, 13.364], [2.799, 7.856, 20.133], [0.668, 8.896, 13.057], [8.546, 0.463, 15.071], [5.101, 8.014, 14.099], [8.201, 5.102, 15.255], [1.132, 1.959, 14.176], [3.351, 1.49, 14.345], [5.114, 2.213, 17.003], [3.645, 3.195, 15.653], [9.161, 4.944, 18.118], [10.447, 5.563, 16.374], [5.746, 1.243, 14.958], [4.837, 4.875, 12.65], [7.288, 1.177, 12.761], [2.254, 0.466, 16.059]]}, "structure_after_r2SCAN": {"cell_angstrom": [10.5, 10.5, 29.0], "elements": "Si O O O O Si Si O O O Si O Si O O Si Si O Si Si O O O O O O O Si O O Si O O O O O O O Si O Si Si O O Si O Si O O O O Si O O O O Si O O O Si O O Si O O Si O O Si Si Si O O O O Hf O O Hf Hf O O O O O Hf O O O O O Hf O O O Hf O O O O O O Hf O O Hf Hf Hf O O O O O Hf O O Hf Hf Hf O O Hf O O Hf O O O O Hf Hf O O Hf O Hf O Hf Hf O Hf Hf O Gd O O O Ca Gd O Gd O O Gd Gd O O Gd O Ca O O", "tags": "1111101001001000110101010100110100111100100110101001001000011110010110111121112112111211121211222122111121221212211111122222212121221122221222221111111111111111111", "positions_angstrom": [[8.067, 4.356, 13.76], [5.447, 8.686, 9.775], [3.037, 9.37, 13.444], [9.305, 3.347, 13.731], [8.261, 5.48, 12.634], [1.683, 9.349, 5.816], [9.495, 6.128, 9.412], [3.358, 4.165, 8.412], [4.925, 0.256, 5.573], [9.903, 9.988, 11.635], [9.61, 0.079, 6.0], [5.833, 0.377, 8.04], [4.177, 1.97, 11.218], [0.012, 7.313, 8.692], [5.95, 8.423, 5.244], [5.747, 9.278, 8.31], [9.108, 2.864, 9.649], [3.521, 2.798, 12.418], [7.364, 8.308, 6.088], [6.99, 2.458, 11.938], [2.105, 6.207, 7.659], [1.609, 5.353, 10.205], [8.967, 1.576, 5.822], [1.025, 4.498, 14.772], [4.511, 8.769, 7.365], [3.129, 8.612, 10.917], [7.072, 8.589, 7.671], [4.584, 9.181, 5.77], [10.258, 1.811, 10.195], [1.735, 0.324, 11.87], [1.116, 0.447, 8.121], [5.661, 2.578, 11.021], [8.209, 4.13, 6.512], [3.106, 8.949, 5.093], [0.312, 6.505, 12.318], [0.836, 3.914, 12.234], [8.122, 2.93, 10.925], [6.552, 9.376, 14.037], [8.014, 2.541, 6.744], [8.266, 6.064, 8.412], [0.374, 0.425, 10.819], [0.682, 6.831, 7.287], [0.907, 7.991, 6.209], [4.33, 0.416, 11.734], [6.873, 0.456, 14.205], [1.533, 2.036, 8.106], [0.437, 3.407, 13.734], [8.243, 2.182, 8.316], [2.782, 5.803, 12.601], [2.145, 10.183, 7.128], [6.48, 2.259, 6.336], [3.098, 9.885, 11.891], [10.131, 0.107, 7.558], [10.202, 5.732, 6.631], [6.756, 3.584, 13.144], [7.892, 6.78, 5.919], [8.597, 5.654, 6.863], [3.987, 2.076, 7.146], [8.492, 9.428, 5.68], [8.952, 6.917, 10.699], [1.472, 5.367, 11.863], [3.896, 6.423, 9.611], [9.712, 4.42, 9.517], [5.31, 1.259, 6.777], [0.48, 10.253, 5.122], [3.456, 1.951, 9.787], [3.064, 2.584, 8.344], [1.176, 10.278, 9.563], [5.129, 7.116, 11.916], [2.675, 5.5, 8.979], [4.445, 7.637, 10.557], [9.153, 6.74, 12.281], [1.956, 6.948, 15.549], [9.39, 7.399, 16.209], [1.453, 9.106, 21.974], [8.756, 7.955, 19.247], [8.192, 8.651, 15.445], [4.476, 7.719, 19.036], [8.452, 9.106, 21.973], [5.543, 8.546, 17.483], [2.845, 5.099, 15.917], [3.203, 8.78, 23.787], [4.986, -0.036, 17.818], [4.724, 5.676, 14.826], [-0.33, 10.237, 20.143], [1.449, 1.133, 21.773], [6.165, 5.505, 16.307], [-0.303, 5.149, 20.155], [3.194, 5.249, 20.084], [4.952, 3.854, 21.973], [6.474, 7.48, 15.661], [8.453, 3.858, 21.976], [4.982, 5.829, 19.346], [-0.341, 0.042, 17.601], [3.202, 1.087, 23.727], [-0.299, 6.339, 23.738], [3.204, 10.218, 22.256], [6.514, 3.476, 16.734], [6.703, 6.338, 23.732], [1.454, 3.857, 21.972], [1.558, 5.006, 17.452], [6.681, 10.099, 20.073], [3.098, 10.266, 20.092], [8.46, 9.968, 19.005], [-0.295, 3.528, 23.786], [6.481, 6.546, 17.994], [4.952, 7.633, 23.363], [-0.299, 10.22, 22.258], [-0.031, 0.862, 15.837], [6.701, 3.528, 23.788], [1.484, 2.015, 18.622], [-0.298, 8.781, 23.786], [8.45, 1.134, 21.776], [9.736, 2.681, 16.364], [4.928, 0.611, 19.724], [1.734, 8.846, 18.154], [4.729, 2.388, 19.062], [8.24, 2.983, 17.559], [8.473, 6.106, 19.64], [8.452, 7.634, 23.364], [8.454, 6.385, 21.779], [3.204, 6.337, 23.735], [4.952, 2.382, 23.362], [4.95, 1.133, 21.777], [-0.298, 1.087, 23.729], [1.248, 0.189, 19.081], [6.7, 8.779, 23.787], [4.043, 8.594, 16.119], [4.95, 6.381, 21.779], [0.205, 9.438, 15.051], [8.452, 2.382, 23.362], [1.451, 7.635, 23.367], [7.928, 1.432, 18.586], [6.711, 5.171, 20.148], [-0.297, 4.972, 22.264], [4.953, 9.104, 21.971], [3.203, 4.971, 22.262], [6.703, 1.086, 23.734], [2.019, 8.825, 16.253], [6.703, 4.97, 22.261], [1.451, 6.385, 21.782], [1.452, 2.382, 23.359], [6.704, 10.22, 22.26], [3.202, 3.528, 23.787], [1.47, 3.999, 19.417], [7.453, 9.313, 17.245], [4.384, 5.144, 17.392], [8.968, 7.917, 13.348], [2.354, 7.672, 20.012], [0.545, 8.81, 13.065], [8.336, 0.35, 15.044], [4.86, 7.902, 14.092], [7.905, 5.036, 15.19], [0.888, 1.9, 14.108], [3.126, 1.43, 14.232], [4.799, 2.118, 16.94], [3.372, 3.152, 15.537], [8.779, 4.843, 18.01], [10.162, 5.462, 16.327], [5.552, 1.176, 14.853], [4.711, 4.834, 12.62], [7.196, 1.084, 12.713], [2.054, 0.414, 16.015]]}, "run_times": ["melt and quench of 2 cells with the learned potential PET-MAD, 64 runs (163 atoms): 2,271 to 5,568 s each on 4 vCPUs (AMD EPYC, Intel Xeon).", "r²SCAN relaxation in VASP, 127 runs (163 atoms): 936 to 10,244 s each on 16 vCPUs (AMD EPYC, Intel Xeon).", "HSE06 single point in VASP, 4 runs (163 atoms): 1,462 to 2,427 s each on 16 vCPUs (AMD EPYC, Intel Xeon)."]}